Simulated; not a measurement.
{"formula": "Ta3Fe2Ru", "space_group": "P4/mmm", "property": "magnetic ground state among collinear orders", "method": {"name": "r²SCAN", "program": "dft", "known_error": "On metals of V to Ni other than oxides and halides in our tests, it told rightly whether a magnet has a net moment or is an antiferromagnet in 82 of 96, made strong magnets' net moments 14% too large on average, and gave moments to 13 of 22 that have no magnetic order. Its competing phases and elements may have used any of our builds. Put on one zero, their energies agreed within 0.13 meV per atom in nine of ten, but about one magnetic run in fifty ended in another state."}, "notes": ["The moments are spins alone, and a site's is that within a sphere whose radius is about 0.4 of its atom's shortest bond.", "A label such as Ta1 counts that element's sites, in the structure's order.", "The values with spin–orbit coupling rest on a further run, with no atom moved and the spins started along c. All the others leave it out.", "The polarisation is averaged over about 0.1 eV.", "Moments that are too large can reverse the polarisation's sign, as they do in iron.", "r²SCAN puts the magnetic metals Cr, Fe and Co too low in energy beside many of their compounds, so one that has been made can seem unstable, most of all where that element is among its competing phases.", "In our tests r²SCAN made most magnetic metals' net moments too large, a few by over half. A weak moment can be several times too large, and even a large one may not be real."], "caution": "Some of these results are doubtful; see the notes after them.", "values": {"magnetic_order": "ferromagnetic", "kind_of_order_is_decided_in_this_method": true, "net_moment_μB_per_formula_unit": 2.58, "magnetisation_T": 0.34, "site_moments_μB": {"Ta1": -0.23, "Ta2": -0.14, "Fe": 1.79}, "spin_polarisation_at_fermi_level_percent": 60, "with_spin_orbit": {"sizes_of_spin_moments_μB": {"Ta": 0.17, "Fe": 1.79}, "net_spin_moment_μB_per_formula_unit": 2.58}, "without_it_on_the_same_k_points": {"sizes_of_spin_moments_μB": {"Ta": 0.17, "Fe": 1.79}, "net_spin_moment_μB_per_formula_unit": 2.55}, "list_of_orders": [{"order": "parallel spins", "energy_meV_per_magnetic_atom": 0}, {"order": "spins opposed in none of the Fe–Fe pairs at 3.09 Å, none at 3.14 Å and all at 6.21 Å", "energy_meV_per_magnetic_atom": 11.2}, {"order": "spins opposed in 1/4 of the Fe–Fe pairs at 3.09 Å, none at 3.14 Å and none at 6.21 Å", "energy_meV_per_magnetic_atom": 27}, {"order": "spins opposed in half of the Fe–Fe pairs at 3.09 Å, none at 3.14 Å and none at 6.21 Å", "energy_meV_per_magnetic_atom": 42}, {"order": "spins opposed in all of the Fe–Fe pairs at 3.09 Å, none at 3.14 Å and none at 6.21 Å", "energy_meV_per_magnetic_atom": 98}]}, "structure": {"cell": {"a": 3.087, "c": 9.356}, "sites": [["Ta", "1a", 0, 0, 0], ["Ta", "2g", 0, 0, 0.324], ["Fe", "2h", 0.5, 0.5, 0.1679], ["Ru", "1d", 0.5, 0.5, 0.5]], "relaxed_in": "r²SCAN", "starting_structure": "a calculated one from the Alexandria database"}, "ground_state": {"method": "r²SCAN", "program": "dft", "energy_above_hull_meV_per_atom": 26}, "notes_on_the_results": {"notes": ["By their coarse meshes of k-points, the list's energies can be several meV off.", "This is the lowest state found from 19 collinear starts. The list's distances and energies, per Fe, are from rougher runs with fewer k-points, on the structure relaxed from parallel spins. With the full k-points, and relaxed only where that promised a gain, the best other state lies 15.0 meV per Fe higher. The list leaves out further states, from +43 up."]}}